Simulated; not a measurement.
{"property": "adsorption energy", "adsorbate": "H2S", "adsorbate_name": "hydrogen sulfide", "adsorbate_formula": "H2S", "surface": "Ir(111), with a quarter layer of O in fcc hollows (2×2)", "series": ["Adsorption of the hydrides of Si, P, S and Cl on Ir(111), with a quarter layer of O in fcc hollows (2×2), changing the element", "Adsorption of the hydrides of group 16 on Ir(111), with a quarter layer of O in fcc hollows (2×2), changing the element", "Adsorption of H2S and the thiols, RSH, on Ir(111), with a quarter layer of O in fcc hollows (2×2), changing the group R", "Adsorption of H2S on metals with adsorbed O, changing the metal, with its usual cover of O"], "definition": "The energy of the slab with one adsorbate, less those of the relaxed clean slab and the free adsorbate, so that a negative one means binding. It has no zero-point, thermal or spin–orbit term.", "method": "Plane-wave PAW DFT, with a dipole correction and Gaussian smearing of 0.2 eV, extrapolated to none. r²SCAN+rVV10 relaxed the slabs at a cutoff of 570 eV with a shifted 2×2 mesh, and their energies are single points with a shifted 3×3 mesh. rev-vdW-DF2, vdW-DF2 and RPBE each relaxed the lowest structure and its references again, with no search of its own (so a looser form may be lower in it) and with the slab scaled to its own lattice, at 510 eV (570 for vdW-DF2). The free adsorbate is in a box, at Γ with 0.01 eV of smearing. The DFT code's cutoffs are the middle of a smooth edge, and its single points have its search for lower electronic states. The slab's runs have no spin.", "slab": "The slab was cut from the bulk crystal, with 4 atomic layers. The lowest 2 are held at the bulk's places. Its cell has 64 Ir and 4 O, and one adsorbate on one side, which is 0.98 per nm².", "search": "The learned potential PET-MAD with D3 and another learned potential proposed poses from 208 starts and 24 further moves. DFT took a few steps in 10 trials, and went on to relax 3. The search was for the whole molecule, and didn't look for its reactions, whose products may lie much lower. Starts were put in contact, so a barrier may lie between the gas and a structure here.", "known_errors": "This sort of face wasn't checked against measurements. On others r²SCAN+rVV10 mostly bound small adsorbates too strongly, with mean errors of 23% for atoms, radicals and CO on bare metals, 31% for other molecules there and 41% on bare conducting compounds. Against the RPA on its own structures, on Cu, Ru, Mo and TiN, r²SCAN+rVV10 bound molecules more strongly by 0.42 eV on average (44%, in 38 cases), and atoms and radicals by 0.45 eV (12%, in 17). rev-vdW-DF2 did so by 21% and 13%. In 70 random cases, two searches that were at least as thorough as this one differed by over 0.05 eV in five (by up to 1.2 eV, or about 50%), and in a sixth only one of them found a minimum with the molecule whole. So a lower structure is missed in a few per cent or more. In 25 cases, 1.3 to 2 times the area moved the energy by 0.02 eV on average (1%), and 0.19 at most. On ten metallic faces two more held layers moved CO's and O's energies by 0.06 eV on average (2%), and by 0.13 at most. ", "adsorption_energy_eV": {"r²SCAN+rVV10": -1.51, "rev-vdW-DF2": -1.34, "vdW-DF2": -0.86, "RPBE": -0.67}, "agreement": "The 4 functionals agree on the sign. They span 0.84 eV, or 56% of r²SCAN+rVV10's value.", "log10_of_the_desorption_rate_per_s": {"about": "Only an estimate, which takes the binding energy for the barrier. Its prefactor of 1e15 per second is assumed, and could be off by two or three powers of ten. Each 0.1 eV of error in the energy is about another, and r²SCAN+rVV10 mostly binds too strongly, so the true rate is probably higher, and may lie outside the range. A reaction may come first.", "150 °C": {"r²SCAN+rVV10": -3, "range_over_the_functionals": [-3, 7]}, "300 °C": {"r²SCAN+rVV10": 2, "range_over_the_functionals": [2, 9]}}, "in_r²SCAN+rVV10": {"geometry": {"about": "A bond here is a distance within 0.4 Å of the sum of two covalent radii, or 0.3 Å with H.", "binding": "Its S is bonded to 1 Ir of the surface.", "bonds_to_the_surface": {"adsorbate S (which had bonds to 2 H) to surface Ir": {"ang": [2.33], "bond_index_ICOBI": [0.48]}}, "height_of_its_lowest_S_over_the_outermost_O_ang": 1.14, "its_most_changed_bonds_free_and_adsorbed_ang": {"S–H": [[1.341, 1.356], [1.341, 1.356]]}, "angles_free_and_adsorbed_deg": {"at its bonded S": [[91.9], [92.4]]}, "largest_move_in_the_slab_but_for_H_ang": {"Ir": 0.1}, "shortest_distance_to_its_periodic_images_ang": 8.89}, "parts_of_the_energy_eV": {"straining_the_slab": 0.1, "straining_the_adsorbate": 0.01, "joining_the_two_in_those_shapes": -1.62}, "rVV10's_term_within_the_whole_eV": -0.27, "bader_charges_e": {"net_on_the_adsorbate's_atoms": 0.26, "at_its_closest_bonds_before_and_after": {"adsorbate S (which had bonds to 2 H)": [0.06, 0.16], "surface Ir": [-0.06, 0.0]}}, "dipole_of_the_free_adsorbate_debye": 1.01, "work_function_clean_and_covered_eV": [5.76, 5.05], "d_band_centre_of_the_clean_site_from_the_fermi_level_eV": {"Ir": -2.27}, "vibrations": {"about": "Harmonic and unscaled. The slab is fixed but for atoms bonded to the adsorbate (unless 6.5 or more times as heavy as their partner), so some modes are partly the slab's. The zero-point change is with all of it fixed. The adsorbed list has only modes with over 12% of their kinetic energy on the adsorbate. Modes against the surface are rough, and those under 100 cm⁻¹ aren't listed.", "free_per_cm": [2717, 2702, 1202], "adsorbed_per_cm": [2564, 2557, 1172, 701, 656, 282, 179, 114, 105], "change_of_zero_point_energy_on_adsorption_eV": 0.1}, "structure": {"about": "In Å, from the slab's nearest atom, with z along the outward normal.", "cell_ang": [[10.844, 0.0, 0.0], [-5.422, 9.391, 0.0], [0.0, 0.0, 25.0]], "adsorbate": ["S 0.00 -0.07 2.33", "H -0.97 0.82 2.67", "H 0.99 0.80 2.66"], "nearest_atoms_of_the_slab": ["Ir 0.00 0.00 0.00", "O 2.70 1.56 1.19", "O -2.71 1.56 1.18", "Ir -1.31 2.40 -0.04", "Ir 1.30 2.39 -0.05", "O 0.00 -3.14 1.17", "Ir 2.73 -0.06 -0.04", "Ir -2.73 -0.07 -0.04", "Ir 1.42 -2.33 -0.04", "Ir -1.43 -2.33 -0.04"]}}, "as_the_other_functionals_relaxed_it": {"rev-vdW-DF2": {"lattice_longer_by_percent": 0.6, "bond_from_its_S_to_Ir_ang": 2.35}, "vdW-DF2": {"lattice_longer_by_percent": 4.0, "bond_from_its_S_to_Ir_ang": 2.46}, "RPBE": {"lattice_longer_by_percent": 1.4, "bond_from_its_S_to_Ir_ang": 2.37}}, "orbital_levels_from_the_vacuum_eV": {"about": "An empty level within 1.2 eV of the vacuum is left out.", "r²SCAN+rVV10": {"free_adsorbate": {"highest_filled": -6.54}}}, "runs_below": "They are those on the slab with its adsorbate, and any that ran out of memory. The references' had like inputs, and are left out with their warnings. The first steps were stopped after six on purpose, which the DFT code can call a failure.", "run_times": ["relaxations with a learned potential, and not DFT (71 atoms): 14 s on one shared H100.", "search for poses with the learned potential PET-MAD-S 1.6.0 and D3 (71 atoms): 438 s on 16 vCPUs (AMD EPYC).", "r²SCAN+rVV10 first steps from several poses in the DFT code, 3 runs (71 atoms): 225 to 560 s each on 8 vCPUs (AMD EPYC).", "r²SCAN+rVV10 relaxation, 2 runs (71 atoms): 113 to 115 s each on 8 vCPUs (AMD EPYC).", "r²SCAN+rVV10 forces at displaced structures, for vibrations, in the DFT code (71 atoms): 1,125 s on 8 vCPUs (AMD EPYC).", "r²SCAN+rVV10 single point (71 atoms): 2,787 s on 8 vCPUs (Intel Xeon).", "rev-vdW-DF2 relaxation (71 atoms): 148 s on 8 vCPUs (Intel Xeon).", "rev-vdW-DF2 single point (71 atoms): 139 s on 8 vCPUs (Intel Xeon).", "vdW-DF2 relaxation (71 atoms): 336 s on 8 vCPUs (Intel Xeon).", "vdW-DF2 single point (71 atoms): 182 s on 8 vCPUs (Intel Xeon).", "RPBE relaxation (71 atoms): 135 s on 8 vCPUs (Intel Xeon).", "RPBE single point (71 atoms): 80 s on 8 vCPUs (AMD EPYC)."]}